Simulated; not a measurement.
{"formula": "Sc4ZrP5", "space_group": "Immm", "property": "Bader charges", "method": {"name": "r²SCAN, with Bader's analysis of the density", "program": "our DFT code", "known_error": "In our tests on over 100 crystals, our DFT code's and VASP's mean charges of an element differed by 0.01 e in the median, and by about 0.3 e at most, in perchlorates, where our DFT code's match a calculation with all the electrons."}, "notes": ["A Bader charge is not an oxidation state: in a salt it's usually smaller, and in an alloy it also counts how the atoms share the space.", "Our own script averages the atoms' charges, and gives any maximum of the density on a bond between two like atoms of a non-metal or metalloid to those atoms.", "Electrons between the atoms, as in an electride, count as an atom's unless the density has a maximum there."], "structure": {"cell": {"a": 3.751, "b": 5.304, "c": 18.772}, "sites": [["Sc", "4i", 0, 0, 0.2004], ["Sc", "4i", 0, 0, 0.3991], ["Zr", "2a", 0, 0, 0], ["P", "2d", 0.5, 0, 0.5], ["P", "4j", 0.5, 0, 0.1], ["P", "4j", 0.5, 0, 0.3001]], "relaxed_in": "r²SCAN", "starting_structure": "a calculated one from the Alexandria database"}, "values": {"mean_charges_e": {"Sc": 1.7, "Zr": 1.85, "P": -1.73}, "mean_basin_volumes_Å3": {"Sc": 10.5, "Zr": 13.5, "P": 26.2}}, "ground_state": {"method": "r²SCAN", "program": "our DFT code", "energy_above_hull_meV_per_atom": 2, "magnetic_order": "none"}, "run_times": {"this_property": ["Our DFT code, r²SCAN single point with Bader charges (10 atoms, 480 k-points): 28 s on 4 vCPUs (AMD EPYC)."]}}